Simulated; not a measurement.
{"reaction": "Se(NEtMe)2 → Se(NEtMe) + NEtMe", "what": "Loss of NEtMe from bis(ethylmethylamido)selenium as a radical, in the gas", "ligands": {"NEtMe": "ethylmethylamido"}, "about": "Each species is calculated as one uncharged molecule in vacuum, in its lowest form found, whatever its form in a real solid, liquid or vapour. Molecules are chosen to fill series, and some have never been made.", "series": ["Loss of NEtMe from M(NEtMe)2 as a radical, in the gas", "Loss of X from SeX2 as a radical, in the gas", "Loss of NEtMe from Se(NEtMe)Z as a radical, in the gas"], "method": {"program": "The DFT code, in Gaussian basis sets, with all electrons and scalar relativity (X2C).", "structures": "Shapes, conformers and spins were searched with the learned potential OrbMol-v2. The lowest few of each spin were then relaxed in PBE0-D3(BJ), which also gave the harmonic vibrations. That used x2c-TZVPPall on C and H, and the energies' basis on other atoms.", "energies": "Single points on those structures, each with a search for lower electronic states, in x2c-TZVPPall (quadruple zeta from K on) with added diffuse functions, and with no counterpoise correction. Open shells are unrestricted, and so is a singlet where that lowers it. Each species has the spin that is lowest in ωB97M-V, which is the main method. ωB97M(2) is a double hybrid.", "CCSD(T)": "On restricted Hartree–Fock orbitals, in x2c-TZVPPall, plus MP2's change on going to x2c-QZVPPall with added diffuse functions. Hf to Hg instead have cc-pwCVTZ-PP and cc-pwCVQZ-PP, with core potentials. The valence is correlated, with any shells just under it, and the rest is frozen. It isn't extrapolated to a complete basis.", "thermal_terms": "An ideal gas at 1 bar, of rigid rotors with PBE0-D3(BJ)'s unscaled harmonic vibrations. The entropy of modes under about 100 cm⁻¹ is damped by Grimme's formula. Only one conformer counts, so entropies and free energies of floppy molecules are rough. All the methods share these terms, and the spin–orbit shift.", "charges_and_bond_orders": "Intrinsic charges and spin populations come from the DFT code's own form of intrinsic atomic orbitals, and bond orders are Wiberg–Mayer indices in similar orbitals.", "spin_orbit_coupling": "Only degenerate radicals' first-order lowering is counted, from their PBE0 orbitals, or for a free atom from the DFT code's built-in PBE atom."}, "check_against_measurements": "This reaction counts as unchecked, as the check had too few cases like it. On 36 measured main-group bond enthalpies (nearly all to H, halogens or alkyls, and none of them to Ga or In), ωB97M-V is off by a mean of 10 kJ/mol (3.1%), and passes the marks that were set beforehand.", "check_of_the_search": "Of 139 random reactions that were searched again, with 2.5 times the effort and other random starts, 0 of 263 species and 2 of 32 saddles came out over 4 kJ/mol lower. The largest fall in a barrier was 41 kJ/mol (13%). The reaction enthalpies moved by a mean of 0.1 kJ/mol (0.04%). That leaves out 1 whose repeat hadn't ended.", "products_less_reactants": {"enthalpy_at_298_K_kJ_per_mol": {"ωB97M-V": 173.3, "PBE0-D3(BJ)": 165.5, "r²SCAN-D4": 149.4, "ωB97M(2)": 184.5, "CCSD(T)": 182.5}, "agreement": "The 5 values agree on its sign. They span 35 kJ/mol, or 20% of ωB97M-V's.", "its_parts_kJ_per_mol": {"ωB97M-V electronic energy": 184.5, "spin–orbit shift": 0.0, "PBE0-D3(BJ) zero-point energy": -13.5, "heating to 298 K": 2.3}, "PBE0-D3(BJ)_entropy_at_298_K_J_per_mol_K": 209, "ωB97M-V_Gibbs_energy_at_1_bar_kJ_per_mol": {"298 K": 111, "500 K": 68, "700 K": 27}, "D3(BJ)_dispersion's_part_of_PBE0's_value_kJ_per_mol": 19.0}, "the_broken_bond_in_PBE0-D3(BJ)": {"ligand": "NEtMe", "distances_Å": {"Se–N": 1.835}, "bond_order": 0.92, "relaxed_force_constant_N_per_m": 262, "ligand's_intrinsic_charge_e": -0.21, "ligand's_Bader_charge_e": -0.37, "electronic_energy_to_part_the_unrelaxed_fragments_kJ_per_mol": 190, "their_relaxation_afterwards_kJ_per_mol": {"the rest": -9, "the ligand": -5}}, "ceilings_on_the_rate": {"method": "A rough ceiling, as no path was searched: the equilibrium constant, times the rate at which the two products would rejoin if every collision of hard spheres 5 Å across did so, and at most kT/h. A barrier to rejoining, a change of spin or the need to line up makes the real rate lower, perhaps by powers of ten. It's the forward rate alone, in the high-pressure limit, so a small molecule at a reactor's pressure can be far slower, and a surface far faster. The rates aren't checked against measurements, and an error of 10 kJ/mol changes one 8-fold at 300 °C. The methods share their entropies, whose error can be tenfold too, and isn't in the spread.", "200 °C": {"log10_of_the_rate_per_s": {"ωB97M-V": 1.6, "PBE0-D3(BJ)": 2.5, "r²SCAN-D4": 4.2, "ωB97M(2)": 0.4, "CCSD(T)": 0.6}, "spread_across_methods_in_powers_of_ten": 3.9, "in_ωB97M-V": {"set_by": "the products' parting", "ΔH_kJ_per_mol": 172, "log10_of_the_prefactor_of_exp(−ΔH/RT)_per_s": 20.6}}, "300 °C": {"log10_of_the_rate_per_s": {"ωB97M-V": 4.9, "PBE0-D3(BJ)": 5.6, "r²SCAN-D4": 7.1, "ωB97M(2)": 3.9, "CCSD(T)": 4.1}, "spread_across_methods_in_powers_of_ten": 3.2, "in_ωB97M-V": {"set_by": "the products' parting", "ΔH_kJ_per_mol": 171, "log10_of_the_prefactor_of_exp(−ΔH/RT)_per_s": 20.5}}, "400 °C": {"log10_of_the_rate_per_s": {"ωB97M-V": 7.2, "PBE0-D3(BJ)": 7.8, "r²SCAN-D4": 9.1, "ωB97M(2)": 6.3, "CCSD(T)": 6.5}, "spread_across_methods_in_powers_of_ten": 2.7, "in_ωB97M-V": {"set_by": "the products' parting", "ΔH_kJ_per_mol": 169, "log10_of_the_prefactor_of_exp(−ΔH/RT)_per_s": 20.4}}}, "species": [{"species": "Se(NEtMe)2", "name": "bis(ethylmethylamido)selenium", "formula": "C6H16N2Se", "spin": "singlet", "starts_relaxed": {"by the learned potential": 32, "by DFT, until clearly higher": 3}, "in_PBE0-D3(BJ)": {"bonds_to_the_centre": [{"ligand": "NEtMe", "count": 2, "distances_Å": {"Se–N": 1.828}, "bond_order": 0.93, "relaxed_force_constant_N_per_m": 272, "ligand's_intrinsic_charge_e": -0.22}], "angles_degrees": {"N–Se–N": [110]}, "centre's_charge_e": {"intrinsic": 0.43, "Bader": 0.74}, "dipole_moment_D": 1.84, "highest_filled_level_eV": -6.1, "orbital_gap_eV": 5.86, "zero_point_energy_kJ_per_mol": 581.3, "entropy_at_298_K_J_per_mol_K": 466, "strongest_harmonic_infrared_bands_[cm⁻¹,km/mol]": [[1024, 54], [1240, 58], [2982, 181], [3052, 89], [3131, 67]], "atoms_Å": "Se 0.000 0.000 0.000; C -3.983 0.894 0.155; C -2.694 0.360 0.752; N -1.512 1.006 0.207; C -1.353 2.391 0.595; H -3.970 0.795 -0.932; H -4.836 0.333 0.543; H -4.145 1.945 0.400; H -2.610 -0.707 0.539; H -2.727 0.467 1.848; H -1.316 2.523 1.686; H -0.433 2.786 0.167; H -2.183 2.991 0.215; C 2.378 1.469 1.645; C 1.347 0.674 2.413; N 0.723 -0.389 1.641; C -0.035 -1.299 2.472; H 2.860 2.190 2.308; H 3.144 0.808 1.236; H 1.929 2.014 0.815; H 0.592 1.350 2.845; H 1.837 0.186 3.265; H -0.465 -2.088 1.856; H 0.631 -1.758 3.210; H -0.850 -0.805 3.021"}}, {"species": "Se(NEtMe)", "name": "(ethylmethylamido)selenium", "formula": "C3H8NSe", "spin": "doublet", "⟨S²⟩_in_ωB97M-V": 0.755, "starts_relaxed": {"by the learned potential": 24, "by DFT, until clearly higher": 2}, "in_PBE0-D3(BJ)": {"bonds_to_the_centre": [{"ligand": "NEtMe", "count": 1, "distances_Å": {"Se–N": 1.784}, "bond_order": 1.3, "relaxed_force_constant_N_per_m": 432, "ligand's_intrinsic_charge_e": 0.03}], "centre's_charge_e": {"intrinsic": -0.03, "Bader": 0.2}, "centre's_intrinsic_spin_population": 0.62, "dipole_moment_D": 2.82, "highest_filled_level_eV": -5.79, "orbital_gap_eV": 3.21, "zero_point_energy_kJ_per_mol": 290.2, "entropy_at_298_K_J_per_mol_K": 361, "strongest_harmonic_infrared_bands_[cm⁻¹,km/mol]": [[1038, 20], [3015, 42], [3032, 48], [3071, 27], [3136, 40]], "atoms_Å": "Se 0.000 0.000 0.000; C 3.236 1.575 -0.319; C 2.801 0.120 -0.255; N 1.530 -0.126 -0.908; C 1.546 -0.194 -2.348; H 4.192 1.704 0.191; H 2.495 2.209 0.171; H 3.356 1.915 -1.348; H 3.552 -0.520 -0.731; H 2.704 -0.196 0.784; H 0.569 -0.505 -2.707; H 2.299 -0.918 -2.677; H 1.788 0.776 -2.797"}}, {"species": "NEtMe", "name": "ethylmethylaminyl radical", "formula": "C3H8N", "smiles": "CC[N]C", "spin": "doublet", "⟨S²⟩_in_ωB97M-V": 0.754}], "run_times": ["search over shapes, conformers and spins, with the learned potential OrbMol-v2, 3 runs (12 to 25 atoms): 22 to 109 s each on 4 vCPUs (AMD EPYC, Intel Xeon).", "PBE0-D3(BJ) relaxations and vibrations, in the DFT code (25 atoms): 485 s on 8 vCPUs (AMD EPYC).", "single points in four functionals, with PBE0's charges and bond orders, in the DFT code (25 atoms): 162 s on 8 vCPUs (AMD EPYC).", "PBE0-D3(BJ) relaxations and vibrations, in the DFT code, 2 runs (12 to 13 atoms): 32 to 306 s each on 4 vCPUs (AMD EPYC).", "single points in four functionals, with PBE0's charges and bond orders, in the DFT code, 2 runs (12 to 13 atoms): 47 to 100 s each on 4 vCPUs (AMD EPYC, Intel Xeon).", "CCSD(T) in a triple-zeta basis, and MP2 in a quadruple-zeta one, in the DFT code (25 atoms): 23 s on one H200.", "CCSD(T) in a triple-zeta basis, and MP2 in a quadruple-zeta one, in the DFT code (13 atoms): 412 s on 16 vCPUs (AMD EPYC).", "CCSD(T) in a triple-zeta basis, and MP2 in a quadruple-zeta one, in the DFT code (12 atoms): 94 s on 8 vCPUs (AMD EPYC).", "PBE0-D3(BJ) single points of the two unrelaxed fragments, in the DFT code (13 atoms): 13 s on 8 vCPUs (AMD EPYC)."]}